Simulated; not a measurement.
{"formula": "Cs2SiO2(OH)2", "space_group": "P-1", "property": "effective masses", "method": {"name": "r²SCAN without spin–orbit coupling or phonons, as the bare bands' conductivity masses, averaged over each edge's carriers at 300 K", "program": "The DFT code and BoltzTraP2 26.3.1", "known_error": "We have no test on bands as narrow as its holes', whose masses depend strongly on the functional, and whose real carriers often hop as small polarons, while in our tests the electrons' masses of 12 semiconductors were 8% off HSE06's."}, "notes": ["A carrier's mass is the harmonic mean over directions.", "The distance to the next band is the least at one k-point, among the states within 0.1 eV of the edge.", "Coordinates of k are in the reciprocal axes of the conventional cell.", "The remaining notes are on the crystal's structure and ground state.", "The gap in r²SCAN is typically 20 to 30% too narrow, by our tests."], "values": {"electron_mass_mₑ": 0.45, "electron_masses_by_direction_mₑ": {"at 18° from the normal to the ac plane": 0.4, "at 10° from a": 0.45, "at 21° from [011]": 0.51}, "electron_density_of_states_mass_mₑ": 0.44, "effective_density_of_conduction_states_at_300_K_per_cm3": 7.4e+18, "conduction_bottom_at": "Γ", "distance_to_the_next_conduction_band_eV": 0.9, "hole_mass_mₑ": 9.8, "hole_masses_by_direction_mₑ": {"at 6° from [10−1]": 4.2, "at 8° from [1−11]": 22, "at 19° from [110]": 49}, "hole_density_of_states_mass_mₑ": 11, "effective_density_of_valence_states_at_300_K_per_cm3": 9.5e+20, "valence_top_at": "zone-boundary point k = (0, 0, 0.5)", "distance_to_the_next_valence_band_eV": 0.02}, "structure": {"cell": {"a": 6.323, "b": 6.294, "c": 8.463, "alpha": 75.02, "beta": 70.38, "gamma": 80.32}, "sites": [["Cs", "2i", 0.173, 0.1957, 0.3177], ["Cs", "2i", 0.2178, 0.7738, 0.0388], ["H", "2i", 0.2362, 0.4787, 0.526], ["H", "2i", 0.3879, 0.7174, 0.5722], ["Si", "2i", 0.3805, 0.3845, 0.7334], ["O", "2i", 0.1954, 0.3636, 0.6337], ["O", "2i", 0.288, 0.288, 0.9348], ["O", "2i", 0.3694, 0.7083, 0.367], ["O", "2i", 0.3748, 0.6644, 0.6957]], "relaxed_in": "r²SCAN", "starting_structure": "a calculated one from the Materials Project"}, "ground_state": {"method": "r²SCAN", "program": "dft", "energy_above_hull_meV_per_atom": 47, "magnetic_order": "none"}, "run_times": {"this_property": ["r²SCAN single point with band energies, 5 runs (18 atoms, 40 k-points): from 12 s (bands at 99 k-points) to 44 s (bands at 320 k-points) on 16 vCPUs (Intel Xeon), summing to 2.1 min.", "BoltzTraP2, band interpolation and Boltzmann transport (18 atoms, 5 bands, 570 irreducible k-points): 8 s on 4 vCPUs (Intel Xeon).", "Together these used 35 vCPU-minutes."]}}